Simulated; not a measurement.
{"formula": "Mo2S3", "space_group": "P2_1/m", "property": "relaxed structure and ground state", "method": {"name": "r²SCANh", "program": "dft", "in_general": "The crystal is relaxed with density functional theory in a plane-wave PAW code, using r²SCANh, a hybrid of r²SCAN with a tenth of exact exchange, with spin. DFT starts from a learned potential's guess (PET-MAD or PET-OMat) where that lies near the starting structure, and from the starting structure too where the guess goes far. A few collinear magnetic orders are tried wherever a moment survives, and the relaxation keeps the starting symmetry unless such an order lowers it. All this is at 0 K, for perfectly ordered crystals, without zero-point energy, spin–orbit coupling, a Hubbard U or long-range dispersion forces. Here r²SCAN relaxes each crystal first and searches its magnetic orders. r²SCANh then relaxes it again on a coarser k-mesh, and its energy is corrected to the usual mesh by the change that r²SCAN shows between the two. That leaves an error of about 2 meV per atom in an insulator, and up to 20 in a metal. Where both functionals give a crystal no moments and a gap of over 0.15 eV, and r²SCAN shows that the coarser mesh displaces its structure, that is corrected in the same way."}, "notes": ["r²SCANh began from r²SCAN's result, and ran on a coarser k-mesh. Its energy is corrected to the usual mesh by the change that r²SCAN shows between the two, which in a metal leaves it uncertain by 5 to 20 meV per atom."], "structure": {"cell": {"a": 6.124, "b": 3.188, "c": 8.686, "beta": 102.61}, "sites": [["Mo", "2e", 0.1066, 0.25, 0.1237], ["Mo", "2e", 0.3146, 0.25, 0.5107], ["S", "2e", 0.5038, 0.25, 0.3044], ["S", "2e", 0.7269, 0.25, 0.0143], ["S", "2e", 0.9705, 0.25, 0.6575]], "relaxed_in": "r²SCANh", "starting_structure": "a measured one from the Crystallography Open Database", "before_relaxation": {"space_group": "P2_1/m", "cell": {"a": 6.092, "b": 3.208, "c": 8.634, "beta": 102.43}, "sites": [["Mo", "2e", 0.108, 0.25, 0.132], ["Mo", "2e", 0.31, 0.25, 0.509], ["S", "2e", 0.505, 0.25, 0.303], ["S", "2e", 0.729, 0.25, 0.016], ["S", "2e", 0.963, 0.25, 0.661]]}}, "values": {"volume_Å3_per_atom": 16.55, "density_g_per_cm3": 5.78, "formation_energy_eV_per_atom": -0.819, "band_gap_eV": 0.0, "magnetic_order": "ferromagnetic", "net_spin_moment_μB_per_formula_unit": 0.35, "largest_atomic_spin_moment_μB": 0.17}, "measured": ["Measured at an unlisted temperature: a = 6.092 Å, b = 3.208 Å, c = 8.634 Å and β = 102.43° (Journal of Solid State Chemistry 2, 188, 1970; COD 1527605). The relaxed volume is 0.4% larger. In the measured cell, the relaxed fractional coordinates put every atom within 0.07 Å of its measured place. One Mo atom's 2 nearest Mo in the measured crystal lie at a mean of 2.87 Å, and in the relaxed one the same atoms lie at a mean of 2.76 Å. Either the calculation or the measurement may be at fault, since published coordinates are often much less sure than the cell."], "notes_on_the_results": {"notes": ["Relaxed Mo₂S₃: space group P2_1/m, 10 atoms in the primitive cell, 16.55 Å³ per atom, 5.78 g/cm³", "Neighbours: Mo1 has 6 S at 2.31 to 2.60 Å and 4 Mo (2 at 2.76 and 2 at 3.19 Å) [MoS₆ octahedron, uneven bonds, angles 76 to 107°]. Mo2 has 6 S at 2.34 to 2.69 Å and 4 Mo (2 at 2.81 and 2 at 3.19 Å) [MoS₆ octahedron, uneven bonds, angles 76 to 106°]. S1 has 4 Mo (1 at 2.34, 2 at 2.36 and 1 at 2.59 Å). S2 has 3 Mo (1 at 2.31 and 2 at 2.36 Å). S3 has 5 Mo (2 at 2.57, 2 at 2.60 and 1 at 2.69 Å).", "Formation energy: −0.819 eV per atom, from bcc Mo (space group Im-3m) and orthorhombic S₈ (space group Fddd).", "Magnetism: ferromagnetic, with a net moment of 0.35 μB per formula unit (μ₀M = 0.050 T). The moments within atomic spheres, whose radii are about 0.4 of each atom's shortest bond and so grow with it, are Mo1 0.17, Mo2 0.07 μB. This order is the lowest that a search in r²SCAN found from seven collinear starts. In r²SCAN itself, the state without moments lies 3.5 meV per magnetic atom above parallel spins.", "r²SCAN had relaxed the crystal to 16.70 Å³ per atom.", "Band gap (r²SCANh): none, so it is a metal."]}, "run_times": {"this_calculation": ["r²SCAN single point, 4 runs (10 atoms): from 5 s (96 k-points) to 14 s (60 k-points, spin-polarised) on 4 vCPUs (AMD EPYC), summing to 35 s.", "r²SCAN single point, 13 runs: from 4 s (10 atoms, 192 k-points, spin-polarised, light settings) to 21 s (20 atoms, 96 k-points, spin-polarised, light settings) on 16 vCPUs, summing to 2.4 min.", "r²SCAN relaxation, 2 runs (10 atoms): 17 s (240 k-points, spin-polarised, 7 steps) and 18 s (528 k-points, 6 steps) on 16 vCPUs (AMD EPYC).", "r²SCAN+U single point, 8 runs (10 atoms): from 8 s to 38 s (both of those: 60 k-points, spin-polarised) on 4 vCPUs (AMD EPYC), summing to 2.0 min.", "r²SCAN+U single point, 32 runs (spin-polarised): from 6 s (10 atoms, 216 k-points, light settings) to 43 s (20 atoms, 96 k-points, light settings) on 16 vCPUs, summing to 7.3 min.", "r²SCAN+U search for the lowest filling of the orbitals (10 atoms, 18 k-points, spin-polarised, light settings): 92 s on 4 vCPUs (AMD EPYC).", "r²SCAN+U single point (10 atoms, 192 k-points, spin-polarised, light settings): 1.7 min on 16 vCPUs (AMD EPYC).", "r²SCANh single point, 8 runs: from 46 s (10 atoms, 96 k-points) to 25 min (20 atoms, 48 k-points, spin-polarised) on 16 vCPUs, summing to 1.8 h.", "PBEsol+U single point, 10 runs (spin-polarised): from 4 s to 17 s (both of those: 10 atoms, 18 k-points) on 4 vCPUs (AMD EPYC), summing to 88 s.", "PBEsol+U search for the lowest filling of the orbitals, 2 runs (spin-polarised, light settings): 19 s (20 atoms, 15 k-points) and 57 s (10 atoms, 18 k-points) on 4 vCPUs (AMD EPYC).", "r²SCANh relaxation, 2 runs (10 atoms, 96 k-points): 6.4 min (9 steps) and 12 min (spin-polarised, 5 steps) on 16 vCPUs.", "Together these used 37 vCPU-hours."]}}